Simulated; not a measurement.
{"material": "amorphous Zn₆₃Sn₃₇ oxide", "family": "amorphous oxide semiconductors", "design": {"base": "Sn", "second": "Zn", "second_percent": 63, "third": null, "third_percent": 0, "fourth": null, "fourth_percent": 0}, "nominal_atomic_percent": {"O": 57.81, "Sn": 15.61, "Zn": 26.58}, "method": "One cell of this glass, which learned potentials quenched from the melt and DFT then relaxed. One cell's values scatter about the glass's. Springs kept the hot anions from pairing. So fast a quench leaves more disorder than a real glass has, and the composition may really crystallise or unmix. VASP then calculated the cells in r²SCAN+rVV10 at one k-point, without spin. A cell counts as relaxed if no force is over 0.15 eV/Å. A learned potential proposes how the ions follow a strain or a field, and directions in which it slides are pinned. That can leave one cell's modulus a fifth too high. The moduli are Voigt's averages, an upper bound. Neighbours are counted within 1.32 times the cation's usual distance to its three nearest anions, and their means are over the cations. The mean bond length averages each kind of bond's median. The formation energy is from the elements' crystals and molecules, whose runs had their own cutoff and k-meshes, with no correction. The electrons' responses are plain r²SCAN's. ε∞ is from our DFT code, by perturbation theory on a 3×3×3 mesh, with the cells as VASP had relaxed them. The ions' part of κ is VASP's, with Born charges from a finite field at one k-point. The spectrum is VASP's, of independent electrons on a 3×3×3 mesh, with the empty bands raised by HSE06's shift. Tauc's line is fitted where α is 30,000 to 200,000 per cm, and no gap is given where it ends well below the cells' lowest transitions. The index is at 633 nm, from our DFT code's ε∞, with that spectrum's dispersion.", "check_against_measurements": {"summary": "Against measurements on dense films and bulk glasses of oxides and oxynitrides, this method's mean error, and its root-mean-square error in a change, were: density 1% low and 5% (45 cases); Young's modulus 18% low and 21% (29 cases); index 1% high and 3% (34 cases); dielectric constant κ 3% low and 37% (76 cases); Tauc gap 13% low and 23% (31 cases, and 1 with no value). Over amorphous materials of all sorts, they were 1% high and 2% for 50 bond lengths, and 1% high and 13% for 53 coordination numbers. No formation energy or thermal conductivity was compared. Those cases had ε∞ from VASP's finite field at one k-point, so the index and κ with our DFT code's ε∞ haven't been compared with measurements.", "properties": {"density": {"bar": "met", "least_change_taken_as_resolved": "12%"}, "Young's modulus": {"bar": "missed, with an error in a change of 21% (23% among films), against a bar of 11% and 64% for predicting no change", "least_change_taken_as_resolved": "26%"}, "refractive index": {"bar": "missed, with an error in a change of 4.1% among films, against a bar of 3.5% and 19% for predicting no change", "least_change_taken_as_resolved": "7%"}, "dielectric constant κ": {"bar": "missed, with an error in a change of 37% (45% among films), against a bar of 15% and 90% for predicting no change", "least_change_taken_as_resolved": "57%"}, "mean bond length": {"bar": "missed, with an error in a change of 2.7% among films, against a bar of 2% and 22% for predicting no change", "least_change_taken_as_resolved": "4%"}, "mean coordination number": {"bar": "missed, with an error in a change of 13% (15% among films), against a bar of 10% and 69% for predicting no change", "least_change_taken_as_resolved": "17%"}}}, "atoms_in_the_cell": {"O": 59, "Sn": 16, "Zn": 27}, "density_g_per_cm3": 6.175, "youngs_modulus_gpa": 132.183, "mean_coordination": 4.977, "mean_bond_length_angstrom": 2.036, "formation_energy_ev_per_atom": -1.673, "static_dielectric_constant": 14.66, "refractive_index": 2.128, "bulk_modulus_gpa": 130.231, "shear_modulus_gpa": 49.662, "electronic_dielectric_constant": 4.287, "hse06_gap_between_levels_at_gamma_ev": 2.398, "failures": [], "structure_from_the_learned_potential": {"cubic_cell_side_angstrom": 10.763, "positions_angstrom": {"O": [[3.48, 3.829, 10.321], [1.26, 4.878, 8.8], [2.339, 7.578, 6.187], [8.522, 8.522, 9.978], [5.013, 9.682, 8.704], [6.314, 7.219, 0.605], [1.977, 5.413, 3.624], [6.339, 7.184, 8.646], [10.441, 7.164, 6.603], [2.134, 9.595, 4.48], [10.047, 3.505, 2.863], [2.535, 10.288, 7.413], [8.092, 8.018, 6.857], [0.099, 3.099, 10.601], [4.885, 7.963, 6.513], [10.358, 8.934, 1.358], [0.549, 1.758, 7.857], [9.14, 4.808, 6.448], [8.008, 7.193, 3.604], [7.658, 10.453, 7.889], [4.083, 5.416, 8.393], [6.43, 4.651, 10.202], [4.817, 7.567, 3.454], [4.501, 1.387, 1.117], [7.418, 0.552, 0.205], [2.093, 0.282, 1.992], [4.704, 9.383, 0.97], [1.844, 8.206, 2.08], [8.343, 1.502, 5.369], [2.045, 2.899, 1.817], [5.93, 2.625, 5.441], [2.783, 1.904, 4.768], [1.074, 6.108, 0.509], [6.516, 5.143, 2.555], [2.519, 0.74, 9.748], [4.358, 3.467, 3.196], [10.138, 5.963, 3.914], [3.626, 2.619, 7.57], [0.654, 8.694, 9.181], [10.393, 9.893, 7.16], [6.347, 4.233, 7.546], [10.011, 0.641, 2.281], [7.948, 3.871, 4.232], [10.084, 0.373, 9.929], [3.183, 7.695, 9.666], [6.807, 5.97, 5.591], [5.48, 1.751, 9.207], [7.017, 9.701, 5.115], [3.714, 5.995, 1.076], [4.82, 0.235, 3.502], [4.958, 0.132, 6.365], [1.192, 4.344, 6.062], [9.388, 6.204, 9.008], [4.291, 5.193, 5.593], [7.51, 9.566, 2.132], [10.272, 9.217, 4.276], [7.031, 1.494, 2.97], [8.419, 2.3, 7.965], [8.883, 5.581, 0.836]], "Sn": [[8.741, 6.596, 5.498], [9.599, 8.217, 8.248], [0.751, 9.84, 2.84], [7.67, 6.437, 10.086], [4.103, 0.677, 8.207], [6.283, 0.748, 4.855], [5.5, 6.067, 7.101], [2.719, 5.738, 9.969], [6.02, 0.194, 1.68], [5.043, 3.685, 9.012], [0.873, 10.69, 8.63], [8.609, 5.178, 2.777], [7.73, 3.39, 6.281], [8.981, 10.099, 0.558], [3.38, 1.699, 2.835], [6.375, 9.191, 7.111]], "Zn": [[8.928, 1.934, 3.493], [4.03, 3.226, 5.563], [3.307, 10.616, 0.512], [5.495, 5.846, 4.133], [0.435, 4.226, 4.295], [0.932, 8.047, 0.202], [6.251, 3.299, 3.342], [1.758, 3.234, 7.559], [6.536, 7.835, 2.432], [3.012, 4.573, 2.256], [5.13, 8.24, 10.064], [2.413, 5.776, 5.532], [0.006, 5.358, 7.39], [0.725, 8.696, 5.755], [3.718, 7.84, 1.864], [0.874, 6.57, 2.582], [2.954, 0.189, 5.536], [2.068, 2.57, 10.577], [3.135, 8.301, 7.819], [5.506, 5.342, 0.946], [10.458, 5.03, 10.411], [9.902, 2.306, 9.172], [7.271, 1.097, 9.115], [3.652, 8.282, 4.83], [9.089, 0.537, 6.844], [0.155, 2.261, 1.616], [8.437, 9.186, 3.868]]}}, "structure_relaxed_by_dft": {"cubic_cell_side_angstrom": 10.741, "positions_angstrom": {"O": [[3.483, 3.819, 10.304], [1.269, 4.862, 8.782], [2.329, 7.561, 6.173], [8.5, 8.509, 9.954], [5.018, 9.668, 8.702], [6.306, 7.204, 0.602], [1.978, 5.411, 3.619], [6.333, 7.175, 8.62], [10.426, 7.141, 6.596], [2.13, 9.581, 4.464], [10.015, 3.496, 2.856], [2.533, 10.262, 7.402], [8.081, 8.002, 6.838], [0.101, 3.09, 10.571], [4.863, 7.955, 6.504], [10.331, 8.898, 1.357], [0.541, 1.743, 7.827], [9.119, 4.796, 6.444], [8.002, 7.175, 3.584], [7.65, 10.433, 7.863], [4.08, 5.414, 8.384], [6.437, 4.636, 10.175], [4.81, 7.558, 3.451], [4.486, 1.392, 1.112], [7.412, 0.572, 0.213], [2.076, 0.284, 1.977], [4.706, 9.372, 0.971], [1.847, 8.194, 2.073], [8.328, 1.493, 5.356], [2.031, 2.903, 1.81], [5.907, 2.612, 5.444], [2.739, 1.906, 4.753], [1.079, 6.094, 0.514], [6.499, 5.123, 2.545], [2.511, 0.741, 9.722], [4.34, 3.457, 3.208], [10.127, 5.955, 3.908], [3.621, 2.612, 7.557], [0.66, 8.67, 9.158], [10.375, 9.868, 7.14], [6.334, 4.227, 7.525], [9.987, 0.635, 2.276], [7.924, 3.869, 4.232], [10.075, 0.369, 9.918], [3.17, 7.693, 9.66], [6.791, 5.975, 5.57], [5.472, 1.743, 9.197], [6.982, 9.666, 5.099], [3.716, 5.986, 1.071], [4.795, 0.234, 3.496], [4.942, 0.131, 6.357], [1.194, 4.318, 6.046], [9.376, 6.188, 8.989], [4.278, 5.189, 5.584], [7.492, 9.552, 2.131], [10.248, 9.202, 4.27], [7.01, 1.487, 2.968], [8.398, 2.299, 7.947], [8.864, 5.571, 0.834]], "Sn": [[8.728, 6.581, 5.49], [9.582, 8.202, 8.228], [0.747, 9.813, 2.832], [7.659, 6.428, 10.064], [4.099, 0.672, 8.191], [6.257, 0.74, 4.849], [5.488, 6.057, 7.081], [2.718, 5.728, 9.952], [6.004, 0.198, 1.67], [5.04, 3.674, 8.991], [0.873, 10.662, 8.612], [8.59, 5.174, 2.775], [7.712, 3.379, 6.264], [8.962, 10.075, 0.562], [3.357, 1.695, 2.827], [6.365, 9.162, 7.104]], "Zn": [[8.917, 1.914, 3.488], [4.004, 3.228, 5.537], [3.292, 10.586, 0.505], [5.472, 5.825, 4.114], [0.444, 4.214, 4.276], [0.955, 8.041, 0.198], [6.234, 3.289, 3.33], [1.752, 3.22, 7.543], [6.522, 7.819, 2.432], [3.009, 4.574, 2.253], [5.123, 8.223, 10.049], [2.4, 5.765, 5.526], [0.011, 5.338, 7.382], [0.725, 8.672, 5.739], [3.715, 7.826, 1.861], [0.864, 6.556, 2.569], [2.927, 0.198, 5.532], [2.07, 2.561, 10.556], [3.128, 8.28, 7.802], [5.498, 5.322, 0.939], [10.439, 5.022, 10.396], [9.885, 2.308, 9.142], [7.264, 1.091, 9.098], [3.65, 8.282, 4.827], [9.088, 0.54, 6.822], [0.141, 2.263, 1.605], [8.416, 9.174, 3.869]]}}, "run_times": ["r²SCAN response to a field in our DFT code, 4 runs (97 to 102 atoms): 26 to 31 s each on one H100."]}